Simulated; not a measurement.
{"property": "capture of carriers at a defect's level", "host": "β-Ga₂O₃", "formula": "Ga2O3", "space_group": "C2/m", "defect": "C on a site of O next to Ca on a site of Ga", "symbol": "C_O–Ca_Ga", "level": "(-1/-2)", "lies_on": "site 2 of Ga's 2 kinds (6 O at a mean 2.00 Å in the crystal) and site 2 of O's 3 kinds (4 Ga at a mean 2.01 Å in the crystal)", "method": "Every value is calculated by DFT, and not measured, in our plane-wave PAW DFT code. Each is under its method's name: the screened hybrid HSE06; DD-r²SCAN, which is r²SCAN with a share of 1/ε∞ = 0.265 of unscreened exact exchange; the middle-range hybrid HISS; or plain r²SCAN, whose gap is too narrow. The cell has 170 sites, on r²SCAN's lattice, with one mean-value k-point and smooth cutoffs centred on 510 eV (HSE06 and HISS) and 540 eV (DD-r²SCAN and r²SCAN). Each charge's start came from a search of many sites, shapes and spins in r²SCAN and HSE06, on an earlier build. HSE06 relaxed those starts. To find two states that a downhill path joins, one charge's structure is then given the other charge and relaxed. Each method relaxed both states at those spins, and followed each along the line through the minima, with closed shells kept unpolarised. Lower electronic states were searched for at both minima's structures, and not at the other points. The points take a looser SCF tolerance than the default, which moved a test's energy by under 0.2 meV. Where the carrier leaves its orbital on the defect, the difference of the two curves is extended as a straight line. Levels have Kumagai and Oba's correction (Phys. Rev. B 89, 195205), and count from that method's own band edges. The ions beyond the cell are added, as a second vibration that a point charge displaces, to the relaxation energies, Huang–Rhys factors, light, barriers and cross-sections. Cross-sections follow Alkauskas, Yan and Van de Walle (Phys. Rev. B 90, 075202), on each method's anharmonic curves. All take HSE06's electron–phonon coupling with the bands within 26 meV of the edge, uncorrected for the cell's charge, and a point charge's Sommerfeld factor at HSE06's harmonic mean mass. That analysis is by our own code. There is no spin–orbit coupling, dispersion term, vibrational entropy or narrowing of the gap by vibrations.", "lab_check": {"result": "This kind missed most of the marks that were set before it was compared with measurements. Only its levels passed. The figures are HSE06's, mostly for Si, Ge and GaN, and no gate oxide or silicon nitride was checked.", "levels": "Passed in HSE06 and DD-r²SCAN, and missed in the other two. 55 of 57 were found, and missed by 0.13 eV on average (10% of the gap), and by up to 0.67. DD-r²SCAN's missed by 0.13, HISS's by 0.18 and r²SCAN's by 0.28. Differences within a host missed by 0.14 eV, which is 90% of their mean size, though those over 0.2 eV had the right sign in 93% of pairs. The only three in oxides (Ga₂O₃ and ZnO) were all about 0.4 eV too shallow (34 to 71% of their depth). HSE06's gaps of GaN and AlN are 8% too narrow, and the other hybrids' 5 to 16% too wide. Oxides' gaps may be further off.", "relaxation_energies": "Missed. 20 were too large by 0.17 eV on average (53% of the measured mean), as an offset and not a factor, and the other hybrids' were larger still. In GaN about 0.07 eV of that comes from how the measured ones are defined. Changes within a host were good to 28%, and those over 0.1 eV had the right sign in 96% of pairs. Ten phonon energies were 37% too low, largely as they leave out the ions beyond the cell.", "light": "Missed. All 16 energies were too low, by 0.45 eV on average (17%; DD-r²SCAN's missed by 12% and HISS's by 11%) and by up to 1.3 in ZnO, though changes over 0.2 eV within a host all had the right sign. Ten widths in GaN were within 11% on average, but their order was unreliable.", "cross_sections": "Missed badly. 30 of 44 got a value. The 16 that release under three times their relaxation energy were off by a median factor of 10, and by up to 10⁵. The other 14 were off by a median factor of about 6,000, and by up to 10¹⁰ or more, nearly all too low, as were all 7 at attractive centres.", "barriers": "Missed. The cross-sections' own had a value for only 11, which missed by 0.02 eV on average, or as much as their size. Of the 16 classical barriers on the curves, 8 were under 0.1 eV, and the rest were 0.12 to 2.3 eV. So a high barrier or a small cross-section here doesn't show that the real capture is slow."}, "known_error": "A random sample, of 69 levels of 25 defects, was repeated in HSE06 in a cell about twice as large, at one k-point. In gaps over 2 eV the levels moved by 0.3% of the gap on average, the relaxation energies by 1.5% of their mean and the barriers by 5% of theirs. In narrower gaps those were 1.3%, 7% and 27%, the last mostly in a few cases. Cross-sections typically moved under twofold, but at worst by over 10⁵ (in Ge). By the later, fuller set of those repeats, about one in nine distances between the minima, and one in seven Huang–Rhys factors, moved by 10% or more. Searching 26 crossings in all coordinates changed their barriers by about 20% of their mean, and lowered 5 by over 0.1 eV. In a small cell, VASP's HSE06 repeated 172 sums of the two relaxation energies to 0.3% of their mean in the wider gaps, and to 0.5% in the narrower. In one more it ended in another electronic state, and was 55% higher. A barrier that rests on an extended curve is rough. Searching 61 defects again, with three times the random moves, found a lower state at 7 of their 183 stable charges (4%).", "definitions": "Q is the mass-weighted distance along the straight line from the higher charge's minimum (x = 0) to the lower's (x = 1). A charge's relaxation energy is its energy at the other's structure above its own minimum. Its phonon energy is from the cell's curvature along Q about that minimum, and its Huang–Rhys factor counts the phonons in its relaxation. A barrier on the curves is the least classical energy at which the two states meet, with the carrier at its band's edge. Tunnelling or a crossing off the line can make a real activation energy far lower, and a repulsive centre's field adds to it. Marcus's is (released − λ)²/4λ, for the mean relaxation energy λ, where the two are within twofold. A capture is inverted if it releases more than the final charge's relaxation energy. Light's energies are vertical ones, between the level and that band's edge. They're given where they lie in the gap and both charges keep the carrier on the defect, and don't show that it glows. A width is at half height, for a Gaussian. It takes one vibration along the line for all those in the cell, and so is narrower than they would give wherever soft and stiff ones both take part. A cross-section is for direct capture by many phonons alone, into one final structure, and is the coefficient over √(3kT/m), with the density-of-states mass. It leaves out capture through excited or hydrogen-like states, other vibrations, Auger capture and light, so a real one can be far larger. The carrier is taken to be in its band, though many oxides trap holes by themselves. A host's atom between the sites, with an empty site beside it, has sometimes just swung aside by about 1 Å, with its bonds whole. A small v is a vacancy.", "notes_with_values_in_HSE06_unless_they_name_another_method": ["In this host HSE06 traps a hole with no defect, about 0.24 eV from its band's edge. So a defect binds one only by as much as its level is deeper than that.", "Some of these results are doubtful; see the notes after them."], "band_gap_eV": {"HSE06": 4.21, "DD-r²SCAN": 5.54, "HISS": 5.39, "r²SCAN": 3.02}, "level_above_valence_band_eV": {"HSE06": 3.06, "DD-r²SCAN": 3.52, "HISS": 3.57, "r²SCAN": 2.02}, "distance_between_the_minima_u½Å": {"HSE06": 6.69, "DD-r²SCAN": 6.47, "HISS": 6.8, "r²SCAN": 5.96}, "longest_move_of_an_atom_Å": {"HSE06": 0.7, "DD-r²SCAN": 0.65, "HISS": 0.69, "r²SCAN": 0.59}, "part_of_each_relaxation_energy_from_ions_beyond_the_cell_eV": 0.3, "states": [{"charge": -1, "net_spin_μB": 0, "structure_in_HSE06": "One C lies 0.96 Å from a 4-fold site of O, with 1 O at 1.65 Å and 3 Ga at 1.91 to 2.12 Å. One Ca lies on a 6-fold site of Ga, with 5 O at 2.15 to 2.30 Å. Those two atoms are 2.92 Å apart.", "relaxation_energy_eV": {"HSE06": 1.19, "DD-r²SCAN": 1.13, "HISS": 1.21, "r²SCAN": 0.92}, "phonon_energy_meV": {"HSE06": 30, "DD-r²SCAN": 27, "HISS": 31, "r²SCAN": 21}, "Huang_Rhys_factor": {"HSE06": 33.0, "DD-r²SCAN": 35.0, "HISS": 33.0, "r²SCAN": 34.0}}, {"charge": -2, "net_spin_μB": 1, "structure_in_HSE06": "One C lies 0.31 Å from a 4-fold site of O, with 3 Ga at 1.88 to 1.97 Å and 1 Ca at 2.40 Å. One Ca lies on a 6-fold site of Ga, with 5 O at 2.18 to 2.34 Å and 1 C at 2.40 Å. Those two atoms are 2.40 Å apart.", "relaxation_is_a_rough_one_from_an_extended_curve_in": "HSE06, DD-r²SCAN, HISS and r²SCAN", "relaxation_energy_eV": {"HSE06": 3.55, "DD-r²SCAN": 3.73, "HISS": 3.93, "r²SCAN": 2.83}, "phonon_energy_meV": {"HSE06": 28, "DD-r²SCAN": 29, "HISS": 29, "r²SCAN": 27}, "Huang_Rhys_factor": {"HSE06": 120.0, "DD-r²SCAN": 120.0, "HISS": 130.0, "r²SCAN": 97.0}}], "electron_capture": {"reaction": "C_O–Ca_Ga(-1) + e⁻ → C_O–Ca_Ga(-2)", "centre": "repulsive", "energy_released_eV": {"HSE06": 1.15, "DD-r²SCAN": 2.02, "HISS": 1.82, "r²SCAN": 1.0}, "absorbed_light_that_frees_the_carrier_eV": {"HSE06": 2.34, "DD-r²SCAN": 3.15, "HISS": 3.04, "r²SCAN": 1.92}, "direct_multiphonon_cross_section_at_300_K_cm²": {"HSE06": 9.2e-23, "DD-r²SCAN": 5.3e-20, "HISS": 1.1e-21, "r²SCAN": 1.8e-20}, "its_range_among_the_hybrids_in_decades": 2.8, "in_HSE06": {"coupling_eV_per_u½Å": 0.0052, "coupling_taken_at": "C_O–Ca_Ga(-2)", "Sommerfeld_factor_at_300_K": 0.029, "coefficient_at_300_K_cm³_per_s": 2.1e-15, "cross_section_cm²": {"150 K": "under 1e-24", "450 K": 5.1e-21}, "its_activation_energy_near_300_K_eV": 0.31}}, "hole_capture": {"reaction": "C_O–Ca_Ga(-2) + h⁺ → C_O–Ca_Ga(-1)", "centre": "attractive", "energy_released_eV": {"HSE06": 3.06, "DD-r²SCAN": 3.52, "HISS": 3.57, "r²SCAN": 2.02}, "barrier_on_the_curves_eV": {"HSE06": "not found, as the level stops moving", "DD-r²SCAN": "not found, as the level stops moving", "HISS": "not found, as the level stops moving", "r²SCAN": "not found, as the level stops moving"}, "emitted_light_eV": {"HSE06": 1.87, "DD-r²SCAN": 2.39, "HISS": 2.35, "r²SCAN": 1.1}, "its_width_at_0_K_eV": {"HSE06": 0.4, "DD-r²SCAN": 0.4, "HISS": 0.4, "r²SCAN": 0.4}, "no_cross_section": "The curves give none."}, "agreement_between_methods": {"the_level_lies": {"in the gap's upper half": "HSE06, DD-r²SCAN, HISS and r²SCAN"}, "the_electron's_capture_is": {"not inverted": "HSE06, DD-r²SCAN, HISS and r²SCAN"}, "the_hole's_capture_is": {"inverted": "HSE06, DD-r²SCAN, HISS and r²SCAN"}, "range_of_λ_among_the_hybrids_as_percent_of_its_mean": 8}, "atoms_in_HSE06": {"orbital_that_takes_the_carrier": "By Löwdin's projections at x = 0.5 and one k-point, which can make like atoms differ, it has 63% on C1 (mostly p) and 15% on O1 (mostly p), and 1% on the half of the atoms that is furthest from the defect.", "bonds_and_near_distances_that_change_most_Å_from_-1_to_-2": ["O1–C1 1.647 → 2.732", "C1–Ca1 2.917 → 2.402", "Ga1–O1 2.385 → 2.007", "Ga1–O5 1.884 → 2.127", "Ga3–C1 2.116 → 1.971", "Ga4–O1 1.947 → 1.802"], "columns": "atom | place at x = 0, in Å from the defect's middle | move to x = 1, in Å | moments at x = 0 and 1, in μB | Bader charges likewise", "nearest_atoms": ["C1 | -0.14 1.07 -0.98 | 0.35 -0.36 0.48 | 0.00 0.64 | -0.89 -1.36", "Ca1 | 0.14 -1.07 0.98 | -0.05 0.00 0.12 | 0.00 0.09 | 1.57 1.55", "O1 | -0.90 2.05 -2.07 | -0.47 -0.03 -0.23 | 0.00 0.04 | -1.17 -1.34", "Ga1 | -1.76 0.07 -1.06 | 0.18 0.32 -0.10 | 0.00 0.04 | 1.79 1.85", "Ga2 | 1.55 0.51 -1.79 | 0.10 -0.05 0.10 | 0.00 0.06 | 1.75 1.75", "Ga3 | 0.01 2.04 0.89 | 0.09 -0.10 0.14 | 0.00 0.04 | 1.90 1.88", "O2 | 2.25 -1.09 1.38 | 0.00 0.00 0.01 | 0.00 0.01 | -1.37 -1.37", "O3 | -0.37 0.68 2.19 | -0.05 0.00 0.17 | 0.00 0.00 | -1.37 -1.37", "O4 | -0.31 -2.81 2.24 | -0.03 -0.06 0.05 | 0.00 0.01 | -1.36 -1.37", "O5 | -2.00 -1.27 0.25 | 0.01 0.08 -0.04 | 0.00 0.00 | -1.38 -1.38", "O6 | 0.24 -2.81 -0.50 | 0.01 0.03 0.03 | 0.00 0.00 | -1.37 -1.36", "Ga4 | -1.55 1.92 -3.90 | -0.20 0.04 -0.16 | 0.00 0.00 | 1.97 1.97"]}, "curves_in_HSE06": {"columns": "x | Q in u½Å | the cell's energy in eV above its own minimum, of C_O–Ca_Ga(-1) | of C_O–Ca_Ga(-2). Brackets mark a point that the curve leaves out, as one charge's electrons are changing their state there or before it, and a dash one that wasn't obtained.", "points": ["-0.47 | -3.15 | 2.684 | (4.857)", "-0.38 | -2.57 | 1.457 | (3.637)", "-0.28 | -1.88 | 0.611 | (2.798)", "-0.25 | -1.64 | 0.428 | (2.617)", "0.00 | 0.00 | 0.000 | (2.199)", "0.17 | 1.11 | 0.079 | (2.245)", "0.33 | 2.23 | 0.223 | 1.671", "0.50 | 3.34 | 0.365 | 0.975", "0.67 | 4.46 | 0.499 | 0.447", "0.83 | 5.57 | 0.657 | 0.115", "1.00 | 6.69 | 0.889 | 0.000", "1.19 | 7.92 | 1.299 | 0.149", "1.37 | 9.16 | 1.925 | 0.605", "1.56 | 10.44 | 2.826 | 1.399", "1.76 | 11.79 | (4.063) | 2.592"]}, "host_crystal": {"primitive_cell_Å": ["0.0000 3.0398 0.0000", "-1.3888 0.0000 5.6410", "6.1283 -1.5199 0.0022"], "supercell_matrix": [[-2, -2, -1], [-4, 1, 0], [1, -1, -2]], "nearest_image_Å": 12.6, "means_over_directions_in_r²SCAN": {"optical_permittivity": 3.78, "static_permittivity": 11.0, "mean_longitudinal_optical_phonon_meV": 80}, "masses_of_one_band_and_valley_in_HSE06": {"electron": {"density_of_states": 0.27, "harmonic_mean": 0.27}, "hole": {"density_of_states": 3.7, "harmonic_mean": 3.6}}}, "notes_on_the_results": {"notes_with_values_in_HSE06_unless_they_name_another_method": ["This C_O–Ca_Ga(-1) lies 0.30 eV above the lowest that was found at that charge, which lies on site 2 of Ga's 2 kinds (6 O at a mean 2.00 Å in the crystal) and site 3 of O's 3 kinds (3 Ga at a mean 1.87 Å in the crystal). The level between the two charges' lowest states, which needs a change of site, is at 3.36 eV from the valence band's edge.", "C_O–Ca_Ga(-1) is never the lowest charge (a negative U), by at least 0.32 eV: 0 and -2 are equal at 3.68 eV from the valence band's edge, though their lowest states and its own aren't all on one kind of site.", "At the other charge's structure C_O–Ca_Ga(-1) has a lower electronic state than the one whose values are given: by 0.12 eV in HSE06 (net spin 0 μB), 0.25 eV in DD-r²SCAN (net spin 0 μB), 0.14 eV in HISS (net spin 0 μB) and 0.20 eV in r²SCAN (net spin 0 μB).", "In the search for starts this pair at -1 and -2 lay above its separated parts at every Fermi level, so there it isn't bound, and would last only while they can't move.", "In HSE06, DD-r²SCAN, HISS and r²SCAN the level stops moving along the line before it reaches the valence band. An excited state, which an extended curve may follow, or other motions could still take it there, so this doesn't show that holes are captured slowly.", "In HSE06, DD-r²SCAN and HISS an atom moves by over 0.6 Å, so one straight vibration describes the change only roughly."]}, "run_times": ["HSE06 relaxation and search for lower electronic states in our DFT code, 4 runs (170 atoms): 25 to 33 s each on one H100.", "HSE06 in our DFT code: both charges' relaxations, the points of both curves, and the searches for lower electronic states (170 atoms): 270 s on one H100.", "HSE06 relaxation of the perfect supercell, and band edges in the primitive cell, in our DFT code (170 atoms): 19 s on one H200.", "HSE06 electron–phonon couplings with the band edges in our DFT code (170 atoms): 106 s on one H100.", "DD-r²SCAN in our DFT code: both charges' relaxations, the points of both curves, and the searches for lower electronic states (170 atoms): 326 s on one H100.", "DD-r²SCAN relaxation of the perfect supercell, and band edges in the primitive cell, in our DFT code (170 atoms): 17 s on one H200.", "HISS in our DFT code: both charges' relaxations, the points of both curves, and the searches for lower electronic states (170 atoms): 304 s on one H100.", "HISS relaxation of the perfect supercell, and band edges in the primitive cell, in our DFT code (170 atoms): 51 s on one H200.", "r²SCAN in our DFT code: both charges' relaxations, the points of both curves, and the searches for lower electronic states (170 atoms): 1,003 s on 32 vCPUs (Intel Xeon 6975P-C).", "r²SCAN relaxation of the perfect supercell, and band edges in the primitive cell, in our DFT code (170 atoms): 20 s on 32 vCPUs (AMD EPYC)."]}